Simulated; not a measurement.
{"formula": "ZrCoPtIn", "space_group": "F-43m", "property": "band gap", "method": {"name": "HSE06, without phonons or spin–orbit coupling", "program": "dft", "known_error": "In our tests HSE06 closed several narrow gaps, of up to 0.3 eV, and an optical one of 0.75 eV. A zero can also be false where the real crystal has a lower symmetry."}, "notes": ["The remaining notes are on the crystal's structure and ground state.", "r²SCAN puts the magnetic metals Cr, Fe and Co too low in energy beside many of their compounds, so one that has been made can seem unstable, most of all where that element is among its competing phases.", "r²SCAN can give a metal moments that are too large, or that the real one lacks, and can choose the wrong order."], "caution": "The crystal's structure or ground state is in some doubt; see the notes after the results.", "structure": {"cell": {"a": 6.487}, "sites": [["Zr", "4a", 0, 0, 0], ["Co", "4c", 0.25, 0.25, 0.25], ["Pt", "4d", 0.75, 0.75, 0.75], ["In", "4b", 0.5, 0.5, 0.5]], "relaxed_in": "r²SCAN", "starting_structure": "a calculated one from the Open Quantum Materials Database"}, "values": {"band_gap_eV": 0.0}, "ground_state": {"method": "r²SCAN", "program": "dft", "energy_above_hull_meV_per_atom": 37, "band_gap_eV": 0.0, "band_gap_with_spin_orbit_eV": 0.0, "magnetic_order": "antiferromagnetic", "kind_of_order_is_decided_in_this_method": false}, "notes_on_the_results": {"notes": ["The remaining notes are on the crystal's structure and ground state.", "The magnetic order is undecided, since the lowest states are too close to rank with confidence."]}, "run_times": {"this_property": ["HSE06 single point with band energies (8 atoms, 108 k-points, bands at 2 k-points, spin-polarised): 26 s on 16 vCPUs (AMD EPYC).", "HSE06 single point (8 atoms, 108 k-points, spin-polarised): 17 s on 16 vCPUs (AMD EPYC).", "Together these used 11 vCPU-minutes."]}}